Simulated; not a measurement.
{"material": "HfRh on 3C-SiC(001)", "family": "contacts to silicon carbide", "design": {"semiconductor": "3C-SiC", "face": "(001)", "contact": "HfRh"}, "name": "HfRh on 3C-SiC(001)", "semiconductor": "3C-SiC", "semiconductor_face": "(001)", "contact": "HfRh", "contact_structure": "relaxed from COD 1522742", "contact_space_group": "Pm-3m", "spin": "none, so any magnetic order is left out", "terminating_element": null, "segregated_element": null, "method": "Periodic cells of alternating semiconductor and contact, each with two interfaces and its own orientation of the contact, which takes the strain. The learned potential PET-MAD chose each cell's endings and arrangement. Our DFT code then relaxed all but the semiconductor's middle in r²SCAN (PAW, 480 eV). A barrier joins r²SCAN's Fermi level to the bulk's HSE06 band edges through the electrostatic potential in that middle, with spin–orbit coupling in the valence edge. It and the interface energy are means of the cell's two interfaces. The interface energy is against the bulk semiconductor and the strained contact, whose strain energy is the learned potential's, at the chemical potentials given, which are in the middle of any range that is left free, and against the pure element for any added atoms. That with no reservoir has each cell at the potentials that favour it least, of those that the two crystals allow. A relaxation has settled once its forces are under 0.12 eV/Å and the next step promises under 0.03 eV, or once they are under 0.35 eV/Å and two steps have gained under 0.03 eV.", "check_against_measurements": {"summary": "This method failed its comparison with measurements on such contacts. Against 8 published barriers of cleanly laid or reacted contacts on bare 6H-SiC, it was 0.39 eV off (root mean square), and 0.18 eV too high on average. Seven more, on oxygen-covered 3C-SiC, were 0.71 eV too low. Over all 15, the difference between two contacts was 0.51 eV off, which is worse than the 0.41 eV of predicting none, and had the right sign in only 12 of 23 pairs that differ by 0.2 eV or more. Most compounds, and interface energies, are unchecked. The calculated gaps are 0.11 to 0.14 eV under the measured ones in Hara's thesis (Kyoto University). So these values are this method's, and aren't known to be a real contact's.", "properties": {}}, "notes": ["every interface is clean and at 0 K; the search lets the outer 3 to 4 Å of each crystal mix, which for a reactive metal can take up most or all of the contact, as that may be only 11 Å thick", "the search is short and can miss the lowest arrangement, and the barriers have no image lowering or band bending", "the k-mesh is shifted to leave out the zone's centre, so states at a band's very edge aren't sampled; a negative barrier means that the Fermi level lies in the band, and its size is rough", "VASP supplied the band edges' small steps from the k-mesh to the true extrema, and the spin–orbit shift"], "electron_barrier_eV": 0.5, "hole_barrier_eV": 1.72, "hse06_band_gap_eV": 2.22, "interface_energy_J_per_m2": 0.75, "interface_energy_with_no_reservoir_J_per_m2": 1.32, "values_are": "means over the cells", "cells_without_a_result": 0, "barrier_standard_error_eV": 0.19, "barrier_standard_error_is": "from the 0.27 eV by which such a contact's cells usually scatter", "chemical_potentials_against_the_elements_eV": {"Si": -0.36, "C": -0.36, "Hf": -0.87, "Rh": -0.87}, "cells": [{"contact_face": "(100)", "contact_strains_percent": [-5.4, -5.4], "area_angstrom2": 37.9, "formula": "C36Hf16Rh20Si40", "electron_barrier_eV": 0.69, "hole_barrier_eV": 1.53, "interface_energy_J_per_m2": 0.51, "k_mesh": [4, 4, 1], "largest_force_eV_per_angstrom": 0.043, "relaxation_settled": true, "thickest_mixed_layer_angstrom": 0.0, "contact_atoms": 36, "contact_atoms_over_3.6_angstrom_from_the_semiconductors": 28, "structure_from_the_learned_potential": {"lattice_angstrom": [[6.157, 0.0, 0.0], [0.0, 6.157, 0.0], [3.071, -0.022, 37.223]], "species": ["Hf", "Hf", "Hf", "Hf", "Rh", "Rh", "Rh", "Rh", "Si", "Si", "Si", "Si", "C", "C", "C", "C", "Si", "Si", "Si", "Si", "C", "C", "C", "C", "Si", "Si", "Si", "Si", "C", "C", "C", "C", "Si", "Si", "Si", "Si", "C", "C", "C", "C", "Si", "Si", "Si", "Si", "C", "C", "C", "C", "Si", "Si", "Si", "Si", "C", "C", "C", "C", "Si", "Si", "Si", "Si", "C", "C", "C", "C", "Si", "Si", "Si", "Si", "C", "C", "C", "C", "Si", "Si", "Si", "Si", "C", "C", "C", "C", "Si", "Si", "Si", "Si", "Rh", "Rh", "Rh", "Rh", "Hf", "Hf", "Hf", "Hf", "Rh", "Rh", "Rh", "Rh", "Hf", "Hf", "Hf", "Hf", "Rh", "Rh", "Rh", "Rh", "Hf", "Hf", "Hf", "Hf", "Rh", "Rh", "Rh", "Rh"], "cartesian_positions_angstrom": [[1.544, 3.087, -13.829], [4.622, 3.087, -13.829], [4.622, 6.165, -13.829], [1.544, 6.165, -13.829], [3.082, 1.547, -12.216], [3.082, 4.626, -12.216], [6.16, 4.626, -12.216], [0.003, 1.547, -12.216], [1.54, 1.545, -10.362], [1.54, 4.624, -10.362], [4.618, 1.545, -10.362], [4.618, 4.624, -10.362], [1.538, 3.084, -9.257], [1.538, 6.163, -9.257], [4.617, 6.163, -9.257], [4.617, 3.084, -9.257], [-0.001, 3.082, -8.172], [6.157, 0.003, -8.172], [3.078, 0.003, -8.172], [3.078, 3.082, -8.172], [-0.001, 1.542, -7.085], [3.077, 1.542, -7.085], [6.156, 4.621, -7.084], [3.078, 4.621, -7.084], [4.616, 1.541, -5.99], [1.539, 4.619, -5.989], [1.538, 1.541, -5.99], [4.617, 4.619, -5.989], [1.539, 0.002, -4.901], [1.539, 3.079, -4.901], [4.618, 0.002, -4.902], [4.618, 3.08, -4.901], [3.079, 3.079, -3.81], [3.079, 0.0, -3.81], [6.157, 3.079, -3.81], [6.157, 0.0, -3.81], [3.079, 4.618, -2.721], [3.079, 1.539, -2.721], [6.157, 4.618, -2.721], [6.157, 1.539, -2.721], [4.618, 1.539, -1.633], [4.618, 4.618, -1.633], [1.539, 1.539, -1.633], [1.539, 4.618, -1.633], [4.618, 3.079, -0.544], [4.618, 0.0, -0.544], [1.539, 3.079, -0.544], [1.539, 0.0, -0.544], [0.0, 0.0, 0.544], [0.0, 3.079, 0.544], [3.079, 0.0, 0.544], [3.079, 3.079, 0.544], [0.0, 1.539, 1.633], [0.0, 4.618, 1.633], [3.079, 1.539, 1.633], [3.079, 4.618, 1.633], [1.539, 4.618, 2.721], [1.539, 1.539, 2.721], [4.618, 4.618, 2.721], [4.618, 1.539, 2.721], [1.539, 0.0, 3.81], [1.539, 3.079, 3.81], [4.618, 0.0, 3.81], [4.618, 3.079, 3.81], [3.079, 3.077, 4.898], [3.079, -0.002, 4.899], [6.157, 3.076, 4.898], [6.157, -0.002, 4.898], [6.158, 4.615, 5.992], [0.0, 1.536, 5.992], [3.078, 1.537, 5.992], [3.079, 4.615, 5.993], [4.619, 4.613, 7.079], [4.618, 1.536, 7.078], [1.54, 4.614, 7.079], [1.539, 1.535, 7.079], [1.539, 6.153, 8.164], [4.618, 3.074, 8.164], [4.618, 6.153, 8.163], [1.54, 3.074, 8.164], [3.079, 3.075, 9.267], [6.158, 6.153, 9.267], [3.08, 6.153, 9.267], [6.158, 3.075, 9.267], [6.162, 4.61, 11.12], [3.083, 4.61, 11.12], [3.083, 1.531, 11.12], [6.162, 1.531, 11.12], [1.545, 3.071, 12.728], [4.624, 6.149, 12.728], [1.545, 6.149, 12.728], [4.623, 3.071, 12.728], [3.082, 1.53, 14.446], [3.082, 4.608, 14.446], [6.16, 1.53, 14.446], [6.16, 4.608, 14.446], [1.542, 6.148, 16.274], [1.542, 3.07, 16.274], [4.621, 6.148, 16.274], [4.621, 3.07, 16.274], [3.077, 1.527, 18.061], [3.077, 4.605, 18.061], [6.156, 1.527, 18.061], [6.156, 4.605, 18.061], [1.539, 6.145, 19.848], [1.539, 3.066, 19.848], [4.617, 6.145, 19.848], [4.617, 3.066, 19.848], [3.076, 1.525, 21.678], [3.076, 4.603, 21.678], [6.154, 1.525, 21.678], [6.154, 4.603, 21.678]]}, "structure_relaxed_in_r2scan": {"lattice_angstrom": [[6.157, 0.0, 0.0], [0.0, 6.157, 0.0], [3.074, -0.016, 37.301]], "species": ["Hf", "Hf", "Hf", "Hf", "Rh", "Rh", "Rh", "Rh", "Si", "Si", "Si", "Si", "C", "C", "C", "C", "Si", "Si", "Si", "Si", "C", "C", "C", "C", "Si", "Si", "Si", "Si", "C", "C", "C", "C", "Si", "Si", "Si", "Si", "C", "C", "C", "C", "Si", "Si", "Si", "Si", "C", "C", "C", "C", "Si", "Si", "Si", "Si", "C", "C", "C", "C", "Si", "Si", "Si", "Si", "C", "C", "C", "C", "Si", "Si", "Si", "Si", "C", "C", "C", "C", "Si", "Si", "Si", "Si", "C", "C", "C", "C", "Si", "Si", "Si", "Si", "Rh", "Rh", "Rh", "Rh", "Hf", "Hf", "Hf", "Hf", "Rh", "Rh", "Rh", "Rh", "Hf", "Hf", "Hf", "Hf", "Rh", "Rh", "Rh", "Rh", "Hf", "Hf", "Hf", "Hf", "Rh", "Rh", "Rh", "Rh"], "cartesian_positions_angstrom": [[1.54, 3.082, -13.84], [4.618, 3.082, -13.84], [4.618, 6.16, -13.84], [1.54, 6.16, -13.84], [3.079, 1.542, -12.248], [3.079, 4.62, -12.248], [6.157, 4.62, -12.248], [0.0, 1.542, -12.248], [1.54, 1.54, -10.37], [1.54, 4.619, -10.37], [4.618, 1.54, -10.37], [4.618, 4.619, -10.37], [1.54, 3.08, -9.267], [1.54, 6.158, -9.267], [4.618, 6.158, -9.267], [4.618, 3.08, -9.267], [0.0, 3.079, -8.177], [6.157, 0.001, -8.176], [3.079, 0.001, -8.176], [3.079, 3.079, -8.177], [0.0, 1.54, -7.085], [3.079, 1.54, -7.085], [6.158, 4.618, -7.085], [3.079, 4.618, -7.086], [4.618, 1.54, -5.993], [1.54, 4.619, -5.993], [1.54, 1.54, -5.993], [4.618, 4.619, -5.994], [1.539, 0.0, -4.901], [1.539, 3.079, -4.901], [4.618, 0.0, -4.901], [4.618, 3.079, -4.902], [3.079, 3.079, -3.81], [3.079, 0.0, -3.81], [6.157, 3.079, -3.81], [6.157, 0.0, -3.81], [3.079, 4.618, -2.721], [3.079, 1.539, -2.721], [6.157, 4.618, -2.721], [6.157, 1.539, -2.721], [4.618, 1.539, -1.633], [4.618, 4.618, -1.633], [1.539, 1.539, -1.633], [1.539, 4.618, -1.633], [4.618, 3.079, -0.544], [4.618, 0.0, -0.544], [1.539, 3.079, -0.544], [1.539, 0.0, -0.544], [0.0, 0.0, 0.544], [0.0, 3.079, 0.544], [3.079, 0.0, 0.544], [3.079, 3.079, 0.544], [0.0, 1.539, 1.633], [0.0, 4.618, 1.633], [3.079, 1.539, 1.633], [3.079, 4.618, 1.633], [1.539, 4.618, 2.721], [1.539, 1.539, 2.721], [4.618, 4.618, 2.721], [4.618, 1.539, 2.721], [1.539, 0.0, 3.81], [1.539, 3.079, 3.81], [4.618, 0.0, 3.81], [4.618, 3.079, 3.81], [3.079, 3.078, 4.901], [3.079, -0.0, 4.901], [6.157, 3.078, 4.901], [6.157, -0.0, 4.901], [6.157, 4.617, 5.992], [0.0, 1.539, 5.992], [3.079, 1.539, 5.992], [3.079, 4.617, 5.992], [4.618, 4.617, 7.081], [4.618, 1.539, 7.082], [1.539, 4.618, 7.081], [1.54, 1.538, 7.082], [1.539, 6.156, 8.171], [4.618, 3.078, 8.171], [4.618, 6.156, 8.171], [1.539, 3.078, 8.171], [3.079, 3.077, 9.274], [6.157, 6.156, 9.274], [3.079, 6.156, 9.274], [6.157, 3.077, 9.274], [6.158, 4.616, 11.15], [3.08, 4.616, 11.15], [3.08, 1.538, 11.15], [6.158, 1.538, 11.15], [1.541, 3.076, 12.741], [4.62, 6.155, 12.74], [1.541, 6.155, 12.741], [4.62, 3.076, 12.74], [3.081, 1.537, 14.459], [3.081, 4.616, 14.459], [6.159, 1.537, 14.459], [6.159, 4.616, 14.459], [1.541, 6.152, 16.307], [1.541, 3.074, 16.307], [4.619, 6.152, 16.307], [4.619, 3.074, 16.307], [3.078, 1.531, 18.099], [3.078, 4.609, 18.099], [6.157, 1.531, 18.099], [6.157, 4.609, 18.099], [1.536, 6.145, 19.894], [1.536, 3.067, 19.894], [4.615, 6.145, 19.894], [4.615, 3.067, 19.894], [3.074, 1.526, 21.741], [3.074, 4.605, 21.741], [6.153, 1.526, 21.741], [6.153, 4.605, 21.741]]}}, {"contact_face": "(110)", "contact_strains_percent": [0.4, -5.4], "area_angstrom2": 56.9, "formula": "C52Hf24Rh24Si54", "electron_barrier_eV": 0.31, "hole_barrier_eV": 1.91, "interface_energy_J_per_m2": 0.99, "rough_electron_barriers_at_the_semiconductors_upper_and_lower_faces_from_the_field_in_its_middle_eV": [0.21, 0.42], "k_mesh": [4, 4, 1], "largest_force_eV_per_angstrom": 0.059, "relaxation_settled": true, "thickest_mixed_layer_angstrom": 0.0, "contact_atoms": 48, "contact_atoms_over_3.6_angstrom_from_the_semiconductors": 32, "structure_from_the_learned_potential": {"lattice_angstrom": [[6.157, 0.0, 0.0], [0.0, 9.236, 0.0], [-1.538, 1.18, 34.026]], "species": ["Rh", "Rh", "Rh", "Rh", "Hf", "Hf", "Hf", "Hf", "Rh", "Rh", "Hf", "Hf", "Hf", "Hf", "Rh", "Rh", "C", "C", "C", "C", "Si", "Si", "Si", "Si", "Si", "Si", "C", "C", "C", "C", "C", "C", "Si", "Si", "Si", "Si", "Si", "Si", "C", "C", "C", "C", "C", "C", "Si", "Si", "Si", "Si", "Si", "Si", "C", "C", "C", "C", "C", "C", "Si", "Si", "Si", "Si", "Si", "Si", "C", "C", "C", "C", "C", "C", "Si", "Si", "Si", "Si", "Si", "Si", "C", "C", "C", "C", "C", "C", "Si", "Si", "Si", "Si", "Si", "Si", "C", "C", "C", "C", "C", "C", "Si", "Si", "Si", "Si", "Si", "Si", "C", "C", "C", "C", "C", "C", "Si", "Si", "Si", "Si", "Si", "Si", "C", "C", "C", "C", "C", "C", "Si", "Si", "Si", "Si", "Si", "Si", "Hf", "Hf", "Hf", "Hf", "Rh", "Rh", "Rh", "Rh", "Rh", "Rh", "Rh", "Rh", "Hf", "Hf", "Hf", "Hf", "Hf", "Rh", "Hf", "Rh", "Hf", "Rh", "Hf", "Rh", "Hf", "Rh", "Hf", "Rh", "Hf", "Rh", "Hf", "Rh"], "cartesian_positions_angstrom": [[4.614, 6.641, -13.284], [1.535, 6.641, -13.284], [1.535, 2.104, -13.053], [4.613, 2.104, -13.053], [3.066, 8.988, -13.004], [6.144, 8.988, -13.004], [6.153, 4.381, -13.126], [3.075, 4.381, -13.126], [4.615, 4.512, -10.888], [1.536, 4.512, -10.888], [6.156, 6.815, -10.844], [3.078, 6.815, -10.844], [-0.002, 1.99, -10.677], [3.076, 1.99, -10.677], [1.544, 9.014, -10.048], [4.623, 9.014, -10.048], [4.616, 3.008, -9.312], [1.537, 3.008, -9.312], [4.615, 6.235, -9.302], [1.537, 6.235, -9.302], [3.079, 9.223, -8.191], [0.001, 9.223, -8.191], [6.156, 3.096, -8.175], [3.077, 3.096, -8.176], [3.077, 6.17, -8.157], [6.156, 6.17, -8.157], [3.078, 4.628, -7.1], [6.156, 4.628, -7.1], [3.078, 1.543, -7.088], [-0.001, 1.542, -7.088], [3.079, 7.699, -7.063], [0.0, 7.699, -7.061], [4.618, 1.534, -5.996], [1.54, 1.534, -5.996], [1.538, 4.621, -5.989], [4.617, 4.621, -5.989], [1.54, 7.706, -5.977], [4.618, 7.706, -5.977], [1.539, 3.08, -4.912], [1.539, 6.157, -4.905], [1.539, 0.005, -4.901], [4.617, 3.08, -4.912], [4.618, 6.157, -4.905], [4.618, 0.005, -4.901], [3.079, 0.0, -3.81], [3.079, 3.079, -3.81], [3.079, 6.157, -3.81], [6.157, 0.0, -3.81], [6.157, 3.079, -3.81], [6.157, 6.157, -3.81], [3.079, 1.539, -2.721], [3.079, 4.618, -2.721], [3.079, 7.696, -2.721], [6.157, 1.539, -2.721], [6.157, 4.618, -2.721], [6.157, 7.696, -2.721], [4.618, 7.696, -1.633], [4.618, 1.539, -1.633], [4.618, 4.618, -1.633], [1.539, 7.696, -1.633], [1.539, 1.539, -1.633], [1.539, 4.618, -1.633], [4.618, 0.0, -0.544], [4.618, 3.079, -0.544], [4.618, 6.157, -0.544], [1.539, 0.0, -0.544], [1.539, 3.079, -0.544], [1.539, 6.157, -0.544], [0.0, 6.157, 0.544], [0.0, 0.0, 0.544], [0.0, 3.079, 0.544], [3.079, 6.157, 0.544], [3.079, 0.0, 0.544], [3.079, 3.079, 0.544], [0.0, 7.696, 1.633], [0.0, 1.539, 1.633], [0.0, 4.618, 1.633], [3.079, 7.696, 1.633], [3.079, 1.539, 1.633], [3.079, 4.618, 1.633], [1.539, 4.618, 2.721], [1.539, 7.696, 2.721], [1.539, 1.539, 2.721], [4.618, 4.618, 2.721], [4.618, 7.696, 2.721], [4.618, 1.539, 2.721], [1.539, 6.157, 3.81], [1.539, 0.0, 3.81], [1.539, 3.079, 3.81], [4.618, 6.157, 3.81], [4.618, 0.0, 3.81], [4.618, 3.079, 3.81], [3.079, 3.081, 4.901], [3.079, 6.141, 4.894], [3.079, 0.008, 4.891], [6.158, 3.082, 4.901], [6.158, 6.14, 4.894], [6.158, 0.008, 4.891], [6.157, 7.688, 5.96], [3.079, 7.689, 5.961], [3.079, 1.551, 6.0], [0.001, 1.551, 6.001], [3.079, 4.606, 6.024], [6.157, 4.606, 6.025], [1.539, 7.691, 7.02], [4.618, 7.692, 7.02], [4.619, 1.55, 7.087], [1.541, 1.55, 7.088], [1.541, 4.6, 7.123], [4.618, 4.6, 7.124], [4.618, 9.218, 8.105], [1.54, 9.217, 8.105], [1.539, 6.175, 8.158], [4.618, 6.175, 8.159], [1.541, 3.061, 8.257], [4.62, 3.061, 8.257], [3.079, 9.085, 9.172], [6.158, 9.085, 9.172], [3.078, 6.429, 9.199], [-0.0, 6.429, 9.2], [0.003, 2.988, 9.379], [3.082, 2.988, 9.379], [4.614, 5.259, 11.164], [1.535, 5.26, 11.166], [1.535, 0.961, 11.249], [4.613, 0.961, 11.249], [3.076, 7.764, 11.206], [6.155, 7.764, 11.206], [6.153, 3.121, 11.79], [3.074, 3.121, 11.789], [6.152, 5.493, 13.512], [3.074, 5.493, 13.512], [3.074, 0.76, 13.577], [6.153, 0.76, 13.577], [4.614, 7.736, 13.548], [1.536, 7.736, 13.548], [4.614, 3.138, 14.001], [1.536, 3.138, 14.002], [4.612, 0.817, 16.129], [-0.005, 3.132, 16.454], [4.612, 5.475, 16.083], [-0.004, 7.742, 15.853], [1.533, 0.817, 16.129], [3.073, 3.132, 16.454], [1.534, 5.475, 16.083], [3.075, 7.742, 15.853], [4.613, 7.863, 18.388], [-0.009, 0.92, 18.724], [4.612, 3.215, 18.635], [-0.004, 5.563, 18.502], [1.534, 7.863, 18.388], [3.07, 0.92, 18.724], [1.534, 3.215, 18.635], [3.074, 5.562, 18.502]]}, "structure_relaxed_in_r2scan": {"lattice_angstrom": [[6.157, 0.0, 0.0], [0.0, 9.236, 0.0], [-1.542, 1.38, 34.088]], "species": ["Rh", "Rh", "Rh", "Rh", "Hf", "Hf", "Hf", "Hf", "Rh", "Rh", "Hf", "Hf", "Hf", "Hf", "Rh", "Rh", "C", "C", "C", "C", "Si", "Si", "Si", "Si", "Si", "Si", "C", "C", "C", "C", "C", "C", "Si", "Si", "Si", "Si", "Si", "Si", "C", "C", "C", "C", "C", "C", "Si", "Si", "Si", "Si", "Si", "Si", "C", "C", "C", "C", "C", "C", "Si", "Si", "Si", "Si", "Si", "Si", "C", "C", "C", "C", "C", "C", "Si", "Si", "Si", "Si", "Si", "Si", "C", "C", "C", "C", "C", "C", "Si", "Si", "Si", "Si", "Si", "Si", "C", "C", "C", "C", "C", "C", "Si", "Si", "Si", "Si", "Si", "Si", "C", "C", "C", "C", "C", "C", "Si", "Si", "Si", "Si", "Si", "Si", "C", "C", "C", "C", "C", "C", "Si", "Si", "Si", "Si", "Si", "Si", "Hf", "Hf", "Hf", "Hf", "Rh", "Rh", "Rh", "Rh", "Rh", "Rh", "Rh", "Rh", "Hf", "Hf", "Hf", "Hf", "Hf", "Rh", "Hf", "Rh", "Hf", "Rh", "Hf", "Rh", "Hf", "Rh", "Hf", "Rh", "Hf", "Rh", "Hf", "Rh"], "cartesian_positions_angstrom": [[4.618, 6.547, -13.328], [1.539, 6.547, -13.328], [1.539, 2.017, -13.029], [4.618, 2.017, -13.029], [3.078, 8.889, -12.941], [6.157, 8.889, -12.941], [6.157, 4.301, -13.145], [3.079, 4.301, -13.145], [4.618, 4.425, -10.92], [1.54, 4.425, -10.92], [6.158, 6.678, -10.878], [3.079, 6.678, -10.878], [0.001, 1.874, -10.583], [3.08, 1.874, -10.583], [1.54, 8.897, -10.009], [4.618, 8.897, -10.009], [4.619, 2.981, -9.309], [1.54, 2.981, -9.309], [4.619, 6.228, -9.308], [1.54, 6.228, -9.308], [3.079, 9.208, -8.185], [0.001, 9.208, -8.185], [6.158, 3.09, -8.172], [3.079, 3.09, -8.172], [3.079, 6.168, -8.169], [6.158, 6.168, -8.168], [3.079, 4.624, -7.098], [6.158, 4.624, -7.098], [3.079, 1.534, -7.084], [0.0, 1.534, -7.084], [3.079, 7.683, -7.055], [0.0, 7.683, -7.055], [4.618, 1.532, -5.999], [1.54, 1.532, -5.999], [1.54, 4.618, -5.994], [4.618, 4.618, -5.994], [1.54, 7.694, -5.978], [4.618, 7.694, -5.978], [1.539, 3.078, -4.906], [1.539, 6.149, -4.897], [1.539, -0.001, -4.897], [4.618, 3.078, -4.906], [4.618, 6.149, -4.897], [4.618, -0.001, -4.897], [3.079, 0.0, -3.81], [3.079, 3.079, -3.81], [3.079, 6.157, -3.81], [6.157, 0.0, -3.81], [6.157, 3.079, -3.81], [6.157, 6.157, -3.81], [3.079, 1.539, -2.721], [3.079, 4.618, -2.721], [3.079, 7.696, -2.721], [6.157, 1.539, -2.721], [6.157, 4.618, -2.721], [6.157, 7.696, -2.721], [4.618, 7.696, -1.633], [4.618, 1.539, -1.633], [4.618, 4.618, -1.633], [1.539, 7.696, -1.633], [1.539, 1.539, -1.633], [1.539, 4.618, -1.633], [4.618, 0.0, -0.544], [4.618, 3.079, -0.544], [4.618, 6.157, -0.544], [1.539, 0.0, -0.544], [1.539, 3.079, -0.544], [1.539, 6.157, -0.544], [0.0, 6.157, 0.544], [0.0, 0.0, 0.544], [0.0, 3.079, 0.544], [3.079, 6.157, 0.544], [3.079, 0.0, 0.544], [3.079, 3.079, 0.544], [0.0, 7.696, 1.633], [0.0, 1.539, 1.633], [0.0, 4.618, 1.633], [3.079, 7.696, 1.633], [3.079, 1.539, 1.633], [3.079, 4.618, 1.633], [1.539, 4.618, 2.721], [1.539, 7.696, 2.721], [1.539, 1.539, 2.721], [4.618, 4.618, 2.721], [4.618, 7.696, 2.721], [4.618, 1.539, 2.721], [1.539, 6.157, 3.81], [1.539, 0.0, 3.81], [1.539, 3.079, 3.81], [4.618, 6.157, 3.81], [4.618, 0.0, 3.81], [4.618, 3.079, 3.81], [3.079, 3.087, 4.906], [3.079, 6.143, 4.904], [3.078, 0.01, 4.894], [6.157, 3.088, 4.906], [6.157, 6.142, 4.904], [6.157, 0.01, 4.894], [6.157, 7.692, 5.957], [3.078, 7.693, 5.957], [3.079, 1.556, 5.989], [-0.0, 1.557, 5.989], [3.077, 4.607, 6.035], [6.158, 4.607, 6.036], [1.539, 7.698, 7.026], [4.618, 7.697, 7.026], [4.618, 1.558, 7.078], [1.539, 1.558, 7.078], [1.539, 4.606, 7.152], [4.617, 4.606, 7.15], [4.618, 9.23, 8.084], [1.539, 9.23, 8.084], [1.539, 6.196, 8.161], [4.618, 6.195, 8.16], [1.539, 3.049, 8.273], [4.618, 3.05, 8.272], [3.078, 9.176, 9.163], [6.157, 9.176, 9.163], [3.078, 6.41, 9.25], [-0.0, 6.41, 9.25], [-0.0, 2.874, 9.408], [3.078, 2.874, 9.408], [4.618, 5.263, 11.223], [1.539, 5.263, 11.223], [1.539, 0.971, 11.316], [4.617, 0.97, 11.316], [3.078, 7.877, 11.186], [6.156, 7.877, 11.186], [6.157, 3.13, 11.818], [3.079, 3.13, 11.818], [6.157, 5.466, 13.57], [3.078, 5.466, 13.57], [3.078, 0.768, 13.627], [6.157, 0.768, 13.627], [4.617, 7.713, 13.542], [1.538, 7.713, 13.542], [4.618, 3.12, 14.065], [1.54, 3.12, 14.065], [4.615, 0.843, 16.174], [-0.004, 3.149, 16.596], [4.615, 5.478, 16.116], [-0.002, 7.73, 15.855], [1.536, 0.843, 16.174], [3.075, 3.149, 16.596], [1.536, 5.478, 16.116], [3.076, 7.73, 15.855], [4.614, 7.999, 18.401], [-0.004, 1.033, 18.902], [4.614, 3.296, 18.727], [-0.003, 5.682, 18.545], [1.536, 7.999, 18.401], [3.075, 1.033, 18.902], [1.536, 3.296, 18.727], [3.076, 5.682, 18.545]]}}], "notes_on_the_results": {"notes": ["the search could add or remove atoms at the chemical potentials given, as if from a reservoir, and the interface energy includes what that gained; had the two crystals been their only source, with pure elements left over, the same cells would give 1.32 J/m², or less if those elements reacted in turn"]}, "run_times": ["structure search with the learned potential PET-MAD, 4 runs (112 to 154 atoms): 468 to 813 s each on 16 vCPUs (AMD EPYC, Intel Xeon).", "r²SCAN relaxation in our DFT code, 2 runs (112 to 154 atoms): 113 to 214 s each on 16 vCPUs (AMD EPYC, Intel Xeon).", "r²SCAN single point in our DFT code (112 atoms): 337 s on 16 vCPUs (Intel Xeon).", "r²SCAN single point in our DFT code (154 atoms): 275 s on 16 vCPUs (Intel Xeon)."]}